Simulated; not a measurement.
{"formula": "Cu2MgSiSe2S2", "space_group": "Fmm2", "property": "surface energy and band edges", "of": {"face": "(1 1 3)", "terminations": ["Cu, with S at 0.32 Å beneath it as cut", "Se, with Si at 0.48 Å beneath it as cut"]}, "method": {"name": "r²SCAN on a slab, with HSE06 for the band edges that are marked so", "program": "dft", "known_error": "In our tests on ten faces, ionisation energies were on average 0.4 eV off in HSE06 and 0.8 in r²SCAN, and up to 1.1 and 1.7 too low (MgO), and seven faces' affinities 0.3 and 0.4 eV off on average, and up to 0.9 and 1.2; the surface energy is untested."}, "notes": ["The band edges are the crystal's own, and leave out the face's states in the gap, which either side may hold.", "The cut breaks 5.5 Cu–Se (2.43 Å), 1.8 Cu–S (2.29 Å), 1.8 Mg–S (2.48 Å) and 1.8 Si–Se (2.28 Å) bonds per nm², for the two new faces together.", "The slab's two sides differ, so its energy and stress are their means, and any pair of numbers is in the order of the terminations.", "The slab is bare and stoichiometric. A learned potential (PET-OMat) chose its cut and starting positions, from which r²SCAN relaxed it, with its middle held. A reconstruction may have been missed.", "The remaining notes are on the crystal's structure and ground state.", "r²SCAN puts Cu's and Ag's filled d levels too high, so such a compound's gap is typically 0.6 to 1.1 eV too narrow, and can close."], "structure": {"cell": {"a": 7.811, "b": 7.832, "c": 10.548}, "sites": [["Cu", "8b", 0.25, 0.25, 0], ["Mg", "4a", 0, 0, 0.2234], ["Si", "4a", 0, 0, 0.7328], ["Se", "8c", 0, 0.2318, 0.864], ["S", "8d", 0.2214, 0, 0.6101]], "relaxed_in": "r²SCAN", "starting_structure": "a calculated one from the Open Quantum Materials Database", "slab": {"atoms": 48, "thickness_A": 17.8, "surface_cell": {"a": 5.53, "b": 10.21, "gamma": 105.6}}}, "values": {"mean_surface_energy_J_per_m2": 0.52, "ionisation_energy_eV": [5.19, 5.42], "electron_affinity_eV": [3.52, 3.75], "ionisation_energy_hse06_eV": [5.86, 5.95], "electron_affinity_hse06_eV": [3.44, 3.54], "empty_surface_states_below_conduction_bottom_eV": 0.37, "mean_tensile_surface_stress_averaged_over_directions_N_per_m": 0.3, "outer_atoms_move_out_from_slab_middle_A": [{"Cu": -0.8}, {"Se": 0.0}]}, "ground_state": {"method": "r²SCAN", "program": "dft", "energy_above_hull_meV_per_atom": 25, "magnetic_order": "none"}, "run_times": {"this_property": ["The learned potential PET-OMat, first guess at the structure, which DFT may not use (8 atoms): 9 s on 4 vCPUs (Intel Xeon).", "The learned potential PET-OMat, screening and relaxations of candidate slabs, 3 runs (at most 128 atoms): from 47 s (1 face) to 3.3 min (13 faces) on 16 vCPUs, summing to 5.6 min.", "r²SCAN single point, 15 runs: from 16 s (32 atoms, 16 k-points, cell with vacuum) to 6.1 min (96 atoms, 30 k-points, cell with vacuum) on 16 vCPUs (AMD EPYC), summing to 20 min.", "r²SCAN single point, 7 runs: from 12 s (8 atoms, 80 k-points) to 43 s (24 atoms, 16 k-points, cell with vacuum) on 4 vCPUs (AMD EPYC), summing to 2.6 min.", "r²SCAN relaxation in a fixed cell, 6 runs (cell with vacuum): from 16 s (24 atoms, 9 k-points, 5 steps) to 2.0 min (72 atoms, 8 k-points, 7 steps) on 16 vCPUs (AMD EPYC), summing to 4.6 min.", "r²SCAN single point with band energies, 3 runs (cell with vacuum): from 71 s (32 atoms, 16 k-points, bands at 38 k-points) to 3.5 min (72 atoms, 12 k-points, bands at 22 k-points) on 16 vCPUs (AMD EPYC), summing to 6.1 min.", "r²SCAN single point with band energies (8 atoms, 4×4×4 k-mesh, bands at 1 k-point): 9 s on 4 vCPUs (AMD EPYC).", "HSE06 single point with band energies (8 atoms, 4×4×4 k-mesh, bands at 3 k-points): 23 s on 16 vCPUs (AMD EPYC).", "HSE06 single point, 3 runs (cell with vacuum): from 4.8 min (24 atoms, 9 k-points) to 41 min (48 atoms, 6 k-points) on 16 vCPUs (AMD EPYC), summing to 58 min.", "Together these used 25 vCPU-hours.", "These runs were for 4 cuts of its faces together."]}}